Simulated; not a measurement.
{"formula": "LuMn2", "space_group": "Cmcm", "property": "magnetocrystalline anisotropy and orbital moments", "method": {"name": "r²SCAN with spin–orbit coupling, in the projected form, by second variation, summed by tetrahedra, without the spins' canting", "program": "dft", "known_error": "On 20 ferromagnetic metals in our tests, given their measured structures and orders, it had the measured easy direction for 16 and the anisotropy constant within a factor of two for 10, but another order can reverse its sign. r²SCAN has no unique form for spins that can tilt. On 60 random magnets with small cells, in the DFT code but with smearing, older PAW data and coarser k-meshes, the spin–orbit part in its multicollinear form, which we trust less, differed from the projected form's by a median of 21%, and had the other sign for 6."}, "notes": ["The remaining notes are on the crystal's structure and ground state.", "r²SCAN can give a metal moments that are too large, or that the real one lacks, and can choose the wrong order.", "r²SCAN's large moments on Mn made several metals' volumes over 5% too large in our tests."], "caution": "The crystal's structure or ground state is in some doubt; see the notes after the results.", "structure": {"cell": {"a": 5.422, "b": 9.24, "c": 8.752}, "sites": [["Lu", "8f", 0, 0.33, 0.0635], ["Mn", "4a", 0, 0, 0], ["Mn", "4c", 0, 0.8156, 0.25], ["Mn", "8g", 0.2494, 0.0704, 0.25]], "relaxed_in": "r²SCAN", "starting_structure": "a calculated one from the Materials Project"}, "values": {"anisotropy_constant_MJ_per_m3": 1.77, "anisotropy_energy_meV_per_magnetic_atom": 0.3, "easy_axis": "b", "hard_axis": "a", "direction_is_clear_of_the_k_point_error": true, "orbital_moments_μB": {"spins along b": {"Lu": -0.006, "Mn1": -0.009, "Mn2": -0.025, "Mn3": -0.007}, "spins along c": {"Lu": -0.008, "Mn1": -0.017, "Mn2": -0.01, "Mn3": -0.006}}}, "ground_state": {"method": "r²SCAN", "program": "dft", "energy_above_hull_meV_per_atom": 15, "magnetic_order": "ferrimagnetic"}, "notes_on_the_results": {"notes": ["In the calculated order, spins are opposed in all of the Mn2–Mn3 pairs at 2.64 Å and in all of the Mn1–Mn3 pairs at 2.65 Å. An element's sites are numbered as they come in the structure. The real crystal's pattern can be another.", "Spin–orbit coupling is added to the collinear state by second variation. In r²SCAN the spin moments within atomic spheres are Mn1 −3.55, Mn2 −3.58, Mn3 3.56 μB.", "The easiest direction is b. Spins along c cost 0.303 meV per magnetic atom more, and along a, the hardest, 0.380. The barrier between the first two is K = 1.77 MJ/m³, to within about 0.12 from the k-points and how they are summed.", "In meV per magnetic atom, the energy along c less that along b is made of +0.282 from spin–orbit coupling in second variation with smearing, +0.043 from removing the smearing and −0.022 from the dipolar fields between the atoms (without a sample's shape). Half the change in each element's spin–orbit energy is Lu +0.300, Mn −0.047. That splits what two elements cause together equally between them, and would add up to the first part if second order were exact.", "Orbital moments are means over a site's atoms, projected on orthogonalised (Löwdin) atomic orbitals, in second variation, and positive where parallel to the atom's spin.", "The dipolar part is summed over the spin density of the run without spin–orbit coupling. It leaves out each atom's field on itself, taking an atom to be all the points that lie nearest to it.", "In its projected form, r²SCAN sees the spin density only along the direction that is being tested, so a tilt of the spins away from that direction has no exchange field. Symmetry lets the spins cant when they lie along some of these directions. The projected form leaves out the energy of that canting, which can exceed the whole anisotropy, and reverse its sign.", "The finest k-mesh has 4,860 points. The directions' energies are summed on it by tetrahedra, which have no smearing but converge more slowly with the k-mesh. The density, the spin and orbital moments and the elements' shares have a Gaussian smearing of 0.1 eV. The PAW data and the cutoff, of 528 eV, are the defaults of the DFT code.", "The anisotropy is for 0 K, and includes the dipolar energy. We haven't tested the orbital moments against measurements. The anisotropy belongs to the distorted crystal, and can be quite different in space group P6_3/mmc, with which the relaxation began.", "The remaining notes are on the crystal's structure and ground state.", "The crystal's relaxation began in space group P6_3/mmc with 12 atoms in the primitive cell, and didn't keep that symmetry.", "The crystal lies 15 meV per atom above another structure of this formula, one built by analogy with a form of LuFe₂, in space group Fd-3m.", "Its opposed Mn moments are equal, as in an antiferromagnet, and it counts as ferrimagnetic only because no symmetry relates their sites.", "A non-collinear magnetic order, of which none was calculated, is likely to be lower."]}, "run_times": {"this_property": ["r²SCAN single point (12 atoms, 180 k-points, spin-polarised): 33 s on 8 vCPUs (Intel Xeon).", "NumPy and SciPy, dipolar sum over the spin density: 6 s on 8 vCPUs (Intel Xeon).", "r²SCAN single point with force-theorem magnetic anisotropy, continued from the converged state, 2 runs (12 atoms, 180 k-points, spin-polarised): 4.5 min (1,440-point k-mesh for the non-self-consistent bands) and 10 min (4,860-point k-mesh for the non-self-consistent bands) on 8 vCPUs (Intel Xeon).", "Together these used 2.0 vCPU-hours."]}}